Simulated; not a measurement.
{"formula": "YZnAlGe2", "space_group": "P3m1", "property": "plasma frequency and Fermi velocity", "method": {"name": "r²SCAN", "program": "The DFT code and BoltzTraP2 26.3.1", "known_error": "In our tests on 28 metals, its plasma frequencies missed the measured ones by 13% in the median and were mostly too high, most of all in the magnets Fe and FeSn, at 1.7 and 2.6 times the measured."}, "notes": ["BoltzTraP2 interpolated the bands from 1680 irreducible k-points. The sums over the Fermi surface are at 300 K, without spin–orbit coupling. The plasma frequency is Drude's, unscreened. All electrons are taken to have one mean free path λ, which isn't calculated. Correlations that make electrons heavier are left out."], "structure": {"cell": {"a": 4.16, "c": 6.822}, "sites": [["Y", "1a", 0, 0, 0], ["Zn", "1b", "1/3", "2/3", 0.3469], ["Al", "1c", "2/3", "1/3", 0.6173], ["Ge", "1b", "1/3", "2/3", 0.7403], ["Ge", "1c", "2/3", "1/3", 0.2455]], "relaxed_in": "r²SCAN", "starting_structure": "a calculated one, made by putting other elements into a structure from the Materials Project or the Crystallography Open Database and relaxing it with the learned potential PET-OMat"}, "values": {"plasma_frequency_eV": 2.52, "rms_fermi_velocity_1e5_m_per_s": 5.61, "resistivity_times_mean_free_path_1e-16_ohm_m2": 48.0, "lowest_plasma_frequency_eV": 2.05, "highest_plasma_frequency_eV": 2.73, "resistivity_times_mean_free_path_along_best_axis_1e-16_ohm_m2": 39.8, "resistivity_times_mean_free_path_along_worst_axis_1e-16_ohm_m2": 81.3}, "ground_state": {"method": "r²SCAN", "program": "dft", "energy_above_hull_meV_per_atom": 0, "magnetic_order": "none"}, "notes_on_the_results": {"notes": ["The plasma frequency is 2.73 eV in the ab plane and 2.05 along c, with a root mean square of 2.52. On their own k-mesh, these sums have 0.16 states per eV and atom at the Fermi level.", "The resistivity times λ is 39.8 × 10⁻¹⁶ Ω m² in the ab plane and 81.3 along c, with a harmonic mean of 48.0."]}, "run_times": {"this_property": ["r²SCAN single point with band energies, 5 runs (5 atoms, 450 k-points): from 17 s (bands at 94 k-points) to 25 s (bands at 320 k-points) on 4 vCPUs (AMD EPYC), summing to 1.8 min.", "r²SCAN single point with band energies, 2 runs (5 atoms, 450 k-points): 12 s (bands at 656 k-points) and 25 s (bands at 1,680 k-points) on 16 vCPUs (AMD EPYC).", "BoltzTraP2, band interpolation and Boltzmann transport, 4 runs (5 atoms, 4 bands): from 8 s (94 irreducible k-points) to 18 s (1,680 irreducible k-points) on 4 vCPUs (Intel Xeon), summing to 43 s.", "Together these used 20 vCPU-minutes."]}}